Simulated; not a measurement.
{"formula": "C28H16Cd2N4O8", "space_group": "P-1", "property": "refractive index and optical absorption", "method": {"name": "r²SCAN+rVV10 by independent particles, moved to HSE06's gap, without excitons, local fields, phonons or spin–orbit coupling", "program": "dft", "known_error": "In our tests on 54 crystals with direct gaps over 1.2 eV, it missed the refractive index measured below the gap by 3% on average, while Abbe numbers were about a quarter too high, and absorption near the edge was often only half the measured."}, "notes": ["Local fields, which are strong in a molecule or a molecular ion, would lower the index most along its bonds, and can halve the birefringence, though they hardly changed a carbonate's.", "The onsets share the error of HSE06's gap. In our tests on 150 semiconductors to which it gave 1 to 4 eV, HSE06 missed the measured gap by 0.3 eV on average, and was up to about 1 eV too narrow in ionic ones.", "Coordinates of k are in the reciprocal axes of the conventional cell.", "The remaining notes are on the crystal's structure and ground state.", "The gap in r²SCAN+rVV10 is typically 20 to 30% too narrow, by our tests."], "caution": "The crystal's structure or ground state is in some doubt; see the notes after the results.", "structure": {"cell": {"a": 7.612, "b": 9.493, "c": 9.902, "alpha": 102.28, "beta": 74.65, "gamma": 67.2}, "sites": [["N", "2i", 0.0823, 0.1822, 0.1285], ["N", "2i", 0.2766, 0.0321, 0.2249], ["H", "2i", -0.0025, 0.0255, 0.2293], ["H", "2i", 0.1103, 0.2724, 0.8908], ["H", "2i", 0.1699, 0.5686, 0.169], ["H", "2i", 0.3188, 0.7236, 0.7225], ["H", "2i", 0.3084, 0.5199, 0.5125], ["H", "2i", 0.2656, 0.2964, 0.0556], ["H", "2i", 0.3978, 0.4343, 0.2149], ["H", "2i", 0.4925, 0.889, 0.8194], ["Cd", "2i", 0.3496, 0.9289, 0.3968], ["C", "2i", 0.0341, 0.6275, 0.4714], ["C", "2i", 0.0456, 0.6919, 0.0367], ["C", "2i", 0.0819, 0.7586, 0.4382], ["C", "2i", 0.0851, 0.7359, 0.9112], ["C", "2i", 0.1048, 0.0724, 0.1988], ["C", "2i", 0.1415, 0.3831, 0.5367], ["C", "2i", 0.1725, 0.5104, 0.5081], ["C", "2i", 0.2082, 0.6004, 0.0706], ["C", "2i", 0.2866, 0.6919, 0.8222], ["C", "2i", 0.2487, 0.2128, 0.1098], ["C", "2i", 0.3083, 0.2622, 0.5676], ["C", "2i", 0.3666, 0.1198, 0.1706], ["C", "2i", 0.4136, 0.5507, 0.9822], ["C", "2i", 0.4474, 0.6009, 0.8585], ["O", "2i", 0.0463, 0.1306, 0.5885], ["O", "2i", 0.254, 0.7451, 0.4366], ["O", "2i", 0.3105, 0.2914, 0.696], ["O", "2i", 0.4549, 0.1391, 0.4546]], "relaxed_in": "r²SCAN+rVV10", "starting_structure": "a measured one from the Crystallography Open Database"}, "values": {"refractive_index_at_long_wavelengths": 1.85, "electronic_permittivity": 3.43, "refractive_index_at_589_nm": 1.92, "refractive_index_at_589_nm_by_polarisation": {"at 51° from c": 1.63, "at 42° from b": 1.9, "at 48° from a": 2.19}, "birefringence_at_long_wavelengths": 0.463, "birefringence_at_589_nm": 0.558, "abbe_number": 15, "onset_of_direct_absorption_at_1_per_μm_eV": 3.58, "onset_above_band_gap_eV": 0.11, "onset_of_direct_absorption_at_10_per_μm_eV": 3.93, "direct_absorption_at_589_nm_per_μm": 0, "efficiency_of_an_ideal_solar_cell_0.5_μm_thick_by_direct_absorption_percent": 0.6}, "ground_state": {"method": "r²SCAN+rVV10", "program": "dft", "energy_above_hull_meV_per_atom": 205, "magnetic_order": "none"}, "notes_on_the_results": {"notes": ["Every transition is moved up by 0.68 eV, which makes the least direct gap 3.53 eV, as in HSE06. The band gap in HSE06 is 3.48 eV, and without phonons nothing is absorbed between the two.", "The transition across r²SCAN+rVV10's least direct gap, at the zone-boundary point k = (0, 0.5, −0.5), is forbidden or nearly so: its Kane energy 2|p|²/m is under 0.01 eV. The first transition at that point whose mean Kane energy is 1 eV or more lies 0.55 eV higher.", "Some polarisation reaches 1 per μm at 3.56 eV, and at 4.05 eV all of them do, a spread of 0.48 eV. The first polarisation lies at 30° from c and the last at 41° from c, 68° apart. In between, the strongest absorption falls back to 0.00 per μm, at 3.83 eV.", "Up to 11 eV, the mean ε₂, smoothed by 0.1 eV, has peaks of 6.7 at 4.0 eV, 3.2 at 5.3 eV, 2.6 at 6.5 eV and 2.8 at 7.6 eV.", "The remaining notes are on the crystal's structure and ground state.", "The crystal's relaxation moved far from the starting structure.", "Its volume ends 9% smaller than in the measured structure from which it began."]}, "run_times": {"this_property": ["HSE06 single point with band energies (58 atoms, 3×3×3 k-mesh, bands at 8 k-points): 34 s on 32 vCPUs (AMD EPYC).", "r²SCAN+rVV10 single point with independent-particle optics (58 atoms, 36 k-points, 261 bands, k·p interpolation between the k-points): 51 s on 16 vCPUs (AMD EPYC).", "r²SCAN+rVV10 single point with independent-particle optics (58 atoms, 36 k-points, 1 k-point for the optics, 82 empty bands): 34 s on 16 vCPUs (AMD EPYC).", "Together these used 41 vCPU-minutes."]}}